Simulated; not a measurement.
{"formula": "C8H24Ge2InP", "space_group": "P-1", "property": "spin–orbit splittings at the band edges", "method": {"name": "r²SCAN with spin–orbit coupling", "program": "dft", "known_error": "In our tests on 11 semiconductors with no atom heavier than tellurium, r²SCAN's split-off energies were typically 5% under the measured ones (in Carrier and Wei, arXiv:cond-mat/0403409), while its gaps are usually too narrow, and its spin splittings have had only one test against measurement (Sakano et al., arXiv:1205.3005)."}, "notes": ["The bands, and so the gap, were made self-consistent with spin–orbit coupling, with no atom moved.", "The crystal has an inversion, which with time reversal keeps every level twofold, so no band's spins are split.", "Coordinates of k are in the reciprocal axes of the conventional cell.", "The remaining notes are on the crystal's structure and ground state.", "In a crystal of molecules, the gap in r²SCAN+rVV10 was typically 35 to 45% narrower than by G₀W₀ in our tests."], "caution": "The crystal's structure or ground state is in some doubt; see the notes after the results.", "values": {"r²SCAN_gap_without_the_coupling_eV": 4.17, "r²SCAN_gap_with_the_coupling_eV": 4.16, "valence_top_at": "zone-boundary point k = (0, 0, 0.5)", "conduction_bottom_at": "Γ", "valence_spin_splitting_meV": 0, "valence_spin_splitting_coefficient_α_eV_Å": 0, "conduction_spin_splitting_meV": 0, "conduction_spin_splitting_coefficient_α_eV_Å": 0}, "structure": {"cell": {"a": 9.174, "b": 9.275, "c": 9.533, "alpha": 77.72, "beta": 83.12, "gamma": 66}, "sites": [["In", "2i", 0.0472, 0.1594, 0.0676], ["Ge", "2i", 0.19, 0.1186, 0.6503], ["Ge", "2i", 0.2471, 0.6883, 0.2541], ["C", "2i", 0.118, 0.157, 0.4555], ["C", "2i", 0.1322, 0.6187, 0.8746], ["C", "2i", 0.2538, 0.2901, 0.6697], ["C", "2i", 0.2209, 0.4847, 0.2965], ["C", "2i", 0.2977, 0.1179, 0.0771], ["C", "2i", 0.315, 0.7254, 0.425], ["C", "2i", 0.3728, 0.9142, 0.6909], ["C", "2i", 0.4087, 0.6842, 0.1006], ["P", "2i", 0.0079, 0.8918, 0.1781], ["H", "2i", 0.0211, 0.2749, 0.4314], ["H", "2i", 0.0771, 0.066, 0.4414], ["H", "2i", 0.1541, 0.4066, 0.6514], ["H", "2i", 0.2005, 0.6405, 0.7764], ["H", "2i", 0.0705, 0.5457, 0.8566], ["H", "2i", 0.1429, 0.4801, 0.3915], ["H", "2i", 0.2168, 0.155, 0.3785], ["H", "2i", 0.1691, 0.4692, 0.2065], ["H", "2i", 0.225, 0.735, 0.5121], ["H", "2i", 0.2155, 0.5501, 0.9602], ["H", "2i", 0.2959, 0.27, 0.7772], ["H", "2i", 0.3076, 0.2315, 0.076], ["H", "2i", 0.3491, 0.0353, 0.1752], ["H", "2i", 0.3499, 0.2928, 0.5911], ["H", "2i", 0.336, 0.8359, 0.4002], ["H", "2i", 0.3404, 0.8139, 0.689], ["H", "2i", 0.3368, 0.3853, 0.3166], ["H", "2i", 0.3673, 0.067, -0.0144], ["H", "2i", 0.373, 0.6705, 0.0008], ["H", "2i", 0.4176, 0.8995, 0.7961], ["H", "2i", 0.4297, 0.7943, 0.0818], ["H", "2i", 0.4262, 0.6259, 0.4607], ["H", "2i", 0.4684, 0.9121, 0.6099], ["H", "2i", 0.4799, 0.4169, 0.8669]], "relaxed_in": "r²SCAN+rVV10", "starting_structure": "a calculated one from the Materials Project"}, "ground_state": {"method": "r²SCAN+rVV10", "program": "dft", "energy_above_hull_meV_per_atom": 91, "magnetic_order": "none"}, "notes_on_the_results": {"notes": ["Without the coupling, neither edge is a threefold level that lies clear of the other bands, so no split-off energy is given.", "The remaining notes are on the crystal's structure and ground state.", "The crystal's relaxation moved far from the starting structure."]}, "run_times": {"this_property": ["r²SCAN single point, 2 runs (72 atoms): 15 s (60 k-points) and 20 s (18 k-points) on 16 vCPUs.", "r²SCAN single point with band energies, 2 runs (72 atoms, 18 k-points): 9 s (bands at 14 k-points) and 30 s (bands at 69 k-points) on 16 vCPUs (AMD EPYC).", "r²SCAN+SOC single point with band energies (72 atoms, 18 k-points, with a search for the band edges over many further k-points): 28 s on 16 vCPUs (AMD EPYC).", "Together these used 27 vCPU-minutes."]}}